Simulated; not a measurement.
{"property": "core-level binding energies and their shifts (XPS)", "surface": "amorphous Si₃N₄ with 4.3 NH₂ and 4.3 NH per nm²", "species": "HCOOH (formic acid), adsorbed whole. No atom of it is within bonding distance of the surface. It donates 1 hydrogen bond and accepts 1 hydrogen bond.", "structure_from": "r²SCAN+rVV10 in our DFT code relaxed it, after a search with a learned potential. It's the lowest structure found in which the adsorbate stays whole, and its reactions, which may lead lower, weren't searched for. In that functional it lies at -1.02 eV from the clean slab and the free adsorbate.", "series": ["Core levels after adsorption of the carboxylic acids, RCOOH, on amorphous Si₃N₄ with 4.3 NH₂ and 4.3 NH per nm², changing the group R"], "slab": "The slab was cut from a glass that learned NEP potentials quenched from the melt, and that r²SCAN+rVV10 relaxed to zero stress. Its lower part is held, and the cut bonds there are capped with H. The learned PET-MAD-S 1.6 annealed both the glass and the slab's top, and r²SCAN+rVV10 then chose among several forms. Here its cell has 31 Si, 46 N, 30 H, 2 O and C in all, on 1.16 nm², which makes 0.86 of the added species per nm². This is one patch of 1.2 nm² of one glass, whose sites differ from each other and from other patches'. Its top has tetrahedra that share an edge, which may be unusually reactive. The clean face is metastable, as a rearranged form of a slab of 105 atoms lies about 2.9 eV lower in r²SCAN+rVV10.", "definition": "A binding energy is the energy that takes one electron out of that atom's core shell, with the other electrons relaxed and the nuclei held, as in the main line of an X-ray photoelectron spectrum (XPS). It counts from the clean face's vacuum level, with the substrate's own lines held where they are on the clean face, as spectra are aligned in practice. A measured spectrum counts from the sample's Fermi level, and so lies several eV lower, so it's the distances between the lines here, the substrate's included, that compare with one. A shift is this line less the other, so that a positive one is a higher binding energy. Its initial-state part is the change in the depth of the shell's Kohn–Sham level without a hole, and its final-state part is the rest, which is negative where the hole is better screened. Satellites, multiplets and vibrations are left out.", "method": "Plane-wave PAW DFT in VASP 6.6.1, in r²SCAN, HSE06 and PBEsol, all on that one structure, with a cutoff of 450 eV, real-space projectors, Gaussian smearing of 0.05 eV, the Γ point, and the Coulomb kernel cut off across the vacuum. The PAW files are Si_GW, N_GW, H, O and C. Each energy is the difference of two self-consistent total energies, with and without the hole (ΔSCF). The hole is spherical and has no spin, and the rest of the core is frozen. The runs have no spin. The electron leaves the slab. Our own classical correction turns the thin slab, with a hole in every cell, into a thick solid with one hole. It treats the hole as a charge in a layered dielectric (after Komsa and Pasquarello, Phys. Rev. Lett. 110, 095505, 2013), whose permittivity is the slab's own answer to a field in r²SCAN. With a hole the bands' fillings are held, with few or no empty bands, so VASP's warnings of too few bands and of their order are expected. The energy is minimised until a step gains under 3 meV, or for at most 16 steps (twice, if those still gain over 30), in PBEsol from the ground state's orbitals, and then in each other functional from the last one's. That aims at the state which grows out of the ground state, though where the hole pulls an empty level down, electrons can drift into it. Charges are Bader's, from critic2, and count the hole's own. They're only a rough guide to a shift, since a hole makes its atom's basin swell, and the border between two atoms of one element moves easily. So a species' gain of Bader electrons overstates what the hole draws from the slab, most of all where its atom is bonded to the surface. A bond here is a distance within about 0.4 Å of the sum of two covalent radii.", "scale": "The calculation gives only differences, so each functional is made to match one measured line of each element, which no shift depends on: O 1s at 539.9 eV in H2O gas (as given by Ozaki et al., 2016); C 1s at 290.84 eV in CH4 gas (as given by Wang and Chong, 2025); N 1s at 405.52 eV in NH3 gas (as given by Jana and Herbert, 2023); Si 2p3/2 at 107.1 eV in SiH4 gas (our estimate from the 107.3 eV that Ozaki et al., 2016 give for Si 2p, which we take for the doublet's centre).", "known_errors": "Our lab check was on OH, water and small molecules on oxides, half of them on TiO₂. r²SCAN missed 14 measured shifts between two lines of one element in one sample by 0.30 eV on average, or 11% of their mean size (HSE06 by 0.31 eV and PBEsol by 0.29 eV), and by 1.1 at most, and had the right sign in 14 of the 14 of 0.2 eV or more. It missed 4 distances between lines of unlike elements by 0.34 eV on average, or 0.16% (HSE06 by 0.26 eV and PBEsol by 0.53 eV), and by 0.5 at most. That met our own marks. It had no case like this one, with such a species on this sort of substrate, so these values' errors may be larger. On the molecules by which we chose the PAW files, r²SCAN's shifts differed on average from those of all-electron PySCF, whose whole core relaxes, by 0.03 eV for O (2%; 8 molecules; 0.05 eV in the final-state part alone), 0.05 eV for C (1%; 10 molecules; 0.03 eV in the final-state part alone), 0.04 eV for N (1%; 8 molecules; 0.02 eV in the final-state part alone) and 0.18 eV for Si (7%; 6 molecules; 0.11 eV in the final-state part alone). In tests on a few insulators and semiconductors, a line moved by 0.03 eV on average and 0.16 at most with the holes twice as far apart, at the same coverage (21 holes, in PBEsol); by 0.03 eV on average and 0.10 at most with a thicker slab (9 holes, in PBEsol); by 0.01 eV on average and 0.08 at most with a finer k-mesh (15 holes, in PBEsol); by 0.03 eV on average and 0.13 at most with a cutoff of 600 eV and exact projectors (9 holes, in r²SCAN). Between our thin slabs of one compound, the distance of the substrate's own lines from each other varies by up to about 0.4 eV (0.7 in SrTiO₃). No shift of a surface species from a free molecule was checked against measurements, and such a one also has the error of the face's vacuum level. The lines are for this coverage, and include the field of the species in the other cells. In three PBEsol tests outside metals, a quarter of the coverage moved a line by 0.14 to 0.37 eV, or 14 to 27% of the species' change to the vacuum level. A line also depends on its structure: bonds 0.02 Å shorter moved one molecule's Hf 4f by 0.22 eV.", "substrate": {"about": "Its own lines are of a hole on one atom near the clean slab's middle, which is only 5 Å under its outermost atoms, moved by their initial-state shifts to the mean of that element's atoms there.", "binding_energy_eV": {"Si 2p3/2": {"r²SCAN": 105.23, "HSE06": 105.27, "PBEsol": 105.11}, "N 1s": {"r²SCAN": 401.02, "HSE06": 401.07, "PBEsol": 401.17}}, "standard_deviation_of_those_atoms'_levels_in_r²SCAN_eV": {"Si": 0.29, "N": 0.36}, "electronic_permittivity_in_the_slab's_middle_in_r²SCAN": 4.1, "change_of_the_vacuum_level_from_the_clean_face's_in_r²SCAN_eV": 0.56}, "lines": [{"line": "O 1s", "atom": "O1", "which_is": "O in HCOOH (which has no bond to the surface), bonded to H and C", "atoms_like_it_with_itself": 1, "bond_lengths_ang": {"H": [1.06], "C": [1.3]}, "hydrogen_bonds": ["donated to N, 1.51 Å from the H"], "height_over_the_clean_face's_outermost_heavy_atom_ang": 0.1, "binding_energy_eV": {"r²SCAN": 537.07, "HSE06": 537.02, "PBEsol": 537.05}, "shifts": [{"from": "free HCOOH's O bonded to H and C", "eV": {"r²SCAN": -3.69, "HSE06": -3.73, "PBEsol": -3.71}, "initial-state_part_in_r²SCAN_eV": -1.72, "final-state_part_in_r²SCAN_eV": -1.97}], "in_r²SCAN": {"bader_charge_without_and_with_the_hole_e": [-1.25, -0.72], "species'_gain_of_bader_electrons_with_the_hole": 0.18, "correction_for_the_hole's_images_already_included_eV": 2.52}}, {"line": "C 1s", "atom": "C2", "which_is": "C in HCOOH (which has no bond to the surface), bonded to H and 2 O", "atoms_like_it_with_itself": 1, "bond_lengths_ang": {"H": [1.11], "O": [1.22, 1.3]}, "height_over_the_clean_face's_outermost_heavy_atom_ang": 0.1, "rerun": "So r²SCAN and HSE06 were run again from r²SCAN's own ground state, which stops sooner, with less of that transfer, and those are the values here. Where a transfer is real, the first value may be the better one. PBEsol's correction for the images takes the new dipole too. At first r²SCAN gave 292.66 eV.", "doubt": "Its energy was slow to settle, probably as electrons drifted into a level that the hole pulls down. So every functional's value may include some or all of that transfer, and a measured line may be split, or lie higher. ", "binding_energy_eV": {"r²SCAN": 292.96, "HSE06": 293.14, "PBEsol": 292.72}, "shifts": [{"from": "free HCOOH's C bonded to H and 2 O", "eV": {"r²SCAN": -2.77, "HSE06": -2.77, "PBEsol": -2.87}, "initial-state_part_in_r²SCAN_eV": -1.05, "final-state_part_in_r²SCAN_eV": -1.72}], "in_r²SCAN": {"bader_charge_without_and_with_the_hole_e": [1.64, 0.52], "species'_gain_of_bader_electrons_with_the_hole": 0.25, "correction_for_the_hole's_images_already_included_eV": 2.5}}, {"line": "O 1s", "atom": "O3", "which_is": "O in HCOOH (which has no bond to the surface), bonded to C", "atoms_like_it_with_itself": 1, "bond_lengths_ang": {"C": [1.22]}, "hydrogen_bonds": ["accepted from N, 1.86 Å from the H"], "height_over_the_clean_face's_outermost_heavy_atom_ang": 0.4, "doubt": "Its energy was slow to settle, probably as electrons drifted into a level that the hole pulls down. So every functional's value may include some or all of that transfer, and a measured line may be split, or lie higher. ", "binding_energy_eV": {"r²SCAN": 536.14, "HSE06": 536.13, "PBEsol": 536.19}, "shifts": [{"from": "free HCOOH's O bonded to C", "eV": {"r²SCAN": -2.74, "HSE06": -2.75, "PBEsol": -2.77}, "initial-state_part_in_r²SCAN_eV": -1.09, "final-state_part_in_r²SCAN_eV": -1.65}], "in_r²SCAN": {"bader_charge_without_and_with_the_hole_e": [-1.22, -0.68], "species'_gain_of_bader_electrons_with_the_hole": 0.18, "correction_for_the_hole's_images_already_included_eV": 2.54}}], "agreement_of_the_functionals": {"shifts_whose_sign_they_agree_on": 3, "shifts_whose_sign_they_disagree_on": 0, "their_mean_span": "0.06 eV, or 2% of the shifts' mean size"}, "structure": {"about": "In Å, with z along the outward normal. The atoms with lines are numbered, and the rest of the species and the slab's nearest atoms follow.", "cell_ang": [[10.728, 0.0, 0.0], [0.593, 10.854, 0.0], [0.0, 0.0, 20.0]], "atoms": ["O1 0.00 0.00 0.00", "C2 0.80 1.02 -0.09", "O3 1.97 1.00 0.26", "H -0.94 0.24 -0.43", "H 0.35 1.93 -0.53", "N -2.30 0.50 -1.04", "H 2.85 2.46 -0.46", "H -2.91 0.03 -0.37", "H -2.56 1.48 -1.08", "H 1.48 -1.67 -0.64", "H 2.95 -0.92 -0.82", "Si -2.38 -0.26 -2.65", "H 1.29 -0.48 -2.51", "N 3.31 3.26 -0.91", "N -1.59 -1.79 -2.42", "N -0.78 3.49 -2.83", "N 2.37 -1.69 -1.10", "H -2.22 -2.55 0.47", "Si 0.90 3.45 -3.36", "N 1.20 1.78 -3.73", "H 1.99 4.61 -1.55", "N -1.51 0.85 -3.70", "H 3.89 3.72 -0.22", "H 4.77 0.84 -1.73", "N -3.01 -2.59 -0.17", "N 0.83 -0.71 -3.39", "N 1.43 4.78 -2.38"]}, "run_times": ["the ground state of a slab in VASP, in PBEsol and then r²SCAN and then HSE06, with its answer to a field (110 atoms): 700 s on 16 vCPUs (Intel Xeon).", "a core hole of a slab in VASP, in PBEsol and then r²SCAN and then HSE06, 3 runs (110 atoms): 330 to 559 s each on 16 vCPUs (AMD EPYC).", "a core hole of a slab in VASP, in r²SCAN and then HSE06 (110 atoms): 338 s on 16 vCPUs (AMD EPYC)."]}